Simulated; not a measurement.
{"material": "amorphous Si₈₇Al₁₃ oxynitride with 22% N", "family": "silicate glasses and oxynitrides", "design": {"base": "Si", "second": "Al", "second_percent": 13, "third": null, "third_percent": 0, "fourth": null, "fourth_percent": 0, "nitrogen": 22}, "nominal_atomic_percent": {"Al": 4.74, "N": 13.98, "O": 49.57, "Si": 31.71}, "method": "One cell of this glass, which learned potentials quenched from the melt and DFT then relaxed. One cell's values scatter about the glass's. Springs kept the hot anions from pairing. So fast a quench leaves more disorder than a real glass has, and the composition may really crystallise or unmix. VASP then calculated the cells in r²SCAN+rVV10 at one k-point, without spin. A cell counts as relaxed if no force is over 0.15 eV/Å. A learned potential proposes how the ions follow a strain or a field, and directions in which it slides are pinned. That can leave one cell's modulus a fifth too high. The moduli are Voigt's averages, an upper bound. Neighbours are counted within 1.32 times the cation's usual distance to its three nearest anions, and their means are over the cations. The mean bond length averages each kind of bond's median. The formation energy is from the elements' crystals and molecules, whose runs had their own cutoff and k-meshes, with no correction. The electrons' responses are plain r²SCAN's. The spectrum is of independent electrons on a finer mesh, with the empty bands raised by HSE06's shift. Tauc's line is fitted where α is 30,000 to 200,000 per cm, and no gap is given where it ends well below the cells' lowest transitions. The index is at 633 nm, from ε∞ in a finite field, with that spectrum's dispersion.", "check_against_measurements": {"summary": "Against measurements on dense films and bulk glasses of oxides and oxynitrides, this method's mean error, and its root-mean-square error in a change, were: density 1% low and 5% (45 cases); Young's modulus 18% low and 21% (29 cases); index 1% high and 3% (34 cases); dielectric constant κ 3% low and 37% (76 cases); Tauc gap 13% low and 23% (31 cases, and 1 with no value). Over amorphous materials of all sorts, they were 1% high and 2% for 50 bond lengths, and 1% high and 13% for 53 coordination numbers. No formation energy or thermal conductivity was compared.", "properties": {"density": {"bar": "met", "least_change_taken_as_resolved": "12%"}, "Young's modulus": {"bar": "missed, with an error in a change of 21% (23% among films), against a bar of 11% and 64% for predicting no change", "least_change_taken_as_resolved": "26%"}, "refractive index": {"bar": "missed, with an error in a change of 4.1% among films, against a bar of 3.5% and 19% for predicting no change", "least_change_taken_as_resolved": "7%"}, "dielectric constant κ": {"bar": "missed, with an error in a change of 37% (45% among films), against a bar of 15% and 90% for predicting no change", "least_change_taken_as_resolved": "45%"}, "Tauc gap": {"bar": "missed, with an error in a change of 23%, against a bar of 9% and 39% for predicting no change", "least_change_taken_as_resolved": "26%"}, "mean bond length": {"bar": "missed, with an error in a change of 2.7% among films, against a bar of 2% and 22% for predicting no change", "least_change_taken_as_resolved": "4%"}, "mean coordination number": {"bar": "missed, with an error in a change of 13% (15% among films), against a bar of 10% and 69% for predicting no change", "least_change_taken_as_resolved": "17%"}}}, "atoms_in_the_cell": {"Al": 5, "N": 13, "O": 48, "Si": 30}, "density_g_per_cm3": 2.594, "youngs_modulus_gpa": 116.829, "mean_coordination": 4.057, "mean_bond_length_angstrom": 1.671, "formation_energy_ev_per_atom": -2.524, "static_dielectric_constant": 5.358, "refractive_index": 1.621, "tauc_gap_ev": 5.964, "bulk_modulus_gpa": 71.397, "shear_modulus_gpa": 47.597, "electronic_dielectric_constant": 2.587, "hse06_gap_between_levels_at_gamma_ev": 5.343, "failures": [], "structure_from_the_learned_potential": {"cubic_cell_side_angstrom": 10.75, "positions_angstrom": {"Al": [[4.033, 2.443, 7.974], [9.391, 1.01, 7.167], [3.235, 3.003, 2.651], [2.334, 4.174, 9.126], [3.038, 6.436, 0.177]], "N": [[8.09, 1.917, 8.037], [4.375, 4.077, 9.182], [5.243, 1.198, 8.417], [5.396, 0.801, 3.94], [10.633, 2.304, 3.23], [3.795, 2.043, 6.139], [1.952, 4.408, 2.983], [2.928, 8.301, 0.195], [4.292, 6.78, 9.572], [7.219, 1.114, 10.513], [3.941, 9.505, 2.538], [8.153, 3.994, 9.762], [5.472, 9.247, 0.064]], "O": [[2.523, 7.039, 2.271], [4.47, 5.753, 7.03], [5.3, 7.722, 5.361], [8.181, 9.091, 10.637], [6.823, 10.169, 8.783], [9.455, 1.907, 5.697], [7.104, 9.462, 4.369], [2.884, 1.321, 3.028], [9.044, 6.656, 4.209], [1.772, 4.594, 7.51], [9.046, 6.672, 9.734], [7.641, 8.036, 6.531], [3.569, 6.018, 4.536], [10.113, 0.406, 1.261], [2.364, 2.345, 8.877], [6.626, 10.089, 1.994], [6.199, 3.413, 0.634], [3.602, 2.97, 0.924], [6.142, 5.302, 5.154], [5.64, 7.504, 2.219], [1.198, 1.209, 5.491], [8.308, 4.103, 4.468], [8.726, 10.335, 6.547], [1.31, 9.602, 1.914], [5.713, 9.987, 6.469], [8.724, 2.67, 1.374], [10.644, 8.794, 10.673], [4.22, 9.266, 8.499], [0.007, 1.0, 8.228], [1.417, 0.192, 10.246], [4.526, 3.352, 3.776], [7.818, 4.385, 7.009], [6.347, 2.715, 5.626], [10.422, 5.901, 6.39], [4.684, 5.34, 1.113], [3.167, 10.371, 5.004], [0.991, 6.655, 4.291], [9.582, 8.672, 8.311], [2.405, 0.211, 7.573], [6.615, 5.881, 8.612], [1.99, 5.166, 10.465], [10.145, 3.707, 7.795], [7.193, 5.447, 2.618], [10.218, 8.363, 5.761], [0.45, 3.767, 5.189], [8.26, 0.868, 3.215], [9.954, 4.894, 2.665], [6.993, 6.282, 0.312]], "Si": [[9.052, 8.827, 6.801], [6.883, 1.167, 8.835], [10.377, 6.909, 5.122], [4.696, 3.858, 0.219], [2.294, 6.004, 3.553], [4.983, 2.259, 4.868], [0.374, 3.944, 3.233], [5.293, 10.312, 7.964], [5.374, 9.037, 1.746], [2.63, 8.676, 1.784], [6.116, 6.096, 1.61], [3.812, 0.123, 3.568], [4.846, 6.185, 5.516], [7.139, 4.11, 5.585], [1.484, 0.896, 8.766], [7.621, 2.761, 0.2], [7.739, 5.698, 9.778], [8.568, 5.312, 3.439], [6.94, 10.112, 10.575], [2.659, 0.769, 6.038], [8.558, 3.51, 8.152], [9.434, 1.501, 2.263], [4.994, 5.672, 8.566], [4.249, 8.431, 9.897], [6.465, 8.778, 5.685], [6.879, 0.054, 3.487], [0.364, 4.51, 6.773], [0.035, 2.123, 4.929], [9.352, 8.281, 9.845], [0.488, 10.153, 0.607]]}}, "structure_relaxed_by_dft": {"cubic_cell_side_angstrom": 10.726, "positions_angstrom": {"Al": [[4.022, 2.434, 7.955], [9.366, 1.008, 7.149], [3.237, 2.99, 2.641], [2.315, 4.18, 9.109], [3.01, 6.434, 0.211]], "N": [[8.071, 1.912, 8.026], [4.358, 4.06, 9.155], [5.228, 1.191, 8.408], [5.386, 0.8, 3.929], [10.62, 2.292, 3.226], [3.78, 2.038, 6.123], [1.961, 4.389, 2.954], [2.909, 8.306, 0.185], [4.257, 6.753, 9.556], [7.212, 1.115, 10.508], [3.928, 9.478, 2.54], [8.142, 3.993, 9.744], [5.45, 9.215, 0.064]], "O": [[2.525, 7.009, 2.233], [4.461, 5.727, 7.001], [5.28, 7.714, 5.351], [8.165, 9.071, 10.634], [6.812, 10.143, 8.779], [9.417, 1.927, 5.692], [7.088, 9.42, 4.327], [2.87, 1.321, 3.044], [9.024, 6.651, 4.18], [1.781, 4.601, 7.487], [9.027, 6.663, 9.717], [7.637, 8.008, 6.503], [3.576, 6.001, 4.499], [10.075, 0.415, 1.251], [2.346, 2.352, 8.864], [6.607, 10.076, 1.965], [6.18, 3.42, 0.62], [3.591, 2.935, 0.916], [6.149, 5.303, 5.129], [5.63, 7.479, 2.225], [1.174, 1.184, 5.507], [8.309, 4.09, 4.458], [8.705, 10.317, 6.511], [1.288, 9.575, 1.937], [5.729, 9.98, 6.445], [8.698, 2.689, 1.395], [10.627, 8.78, 10.65], [4.223, 9.223, 8.451], [10.72, 0.985, 8.225], [1.419, 0.211, 10.251], [4.534, 3.35, 3.755], [7.817, 4.389, 6.999], [6.332, 2.72, 5.632], [10.386, 5.885, 6.362], [4.651, 5.321, 1.122], [3.153, 10.335, 5.005], [0.994, 6.629, 4.262], [9.566, 8.663, 8.291], [2.406, 0.214, 7.578], [6.589, 5.873, 8.589], [1.976, 5.151, 10.463], [10.141, 3.691, 7.78], [7.184, 5.407, 2.594], [10.22, 8.354, 5.738], [0.467, 3.755, 5.175], [8.249, 0.863, 3.217], [9.948, 4.88, 2.652], [6.954, 6.275, 0.304]], "Si": [[9.044, 8.811, 6.776], [6.87, 1.159, 8.828], [10.358, 6.897, 5.095], [4.67, 3.845, 0.208], [2.297, 5.977, 3.523], [4.974, 2.26, 4.861], [0.39, 3.928, 3.224], [5.292, 10.287, 7.943], [5.353, 9.004, 1.742], [2.616, 8.663, 1.775], [6.092, 6.067, 1.609], [3.8, 0.116, 3.571], [4.842, 6.172, 5.492], [7.138, 4.107, 5.576], [1.476, 0.9, 8.763], [7.61, 2.767, 0.205], [7.715, 5.691, 9.754], [8.556, 5.295, 3.421], [6.919, 10.094, 10.593], [2.646, 0.761, 6.036], [8.551, 3.499, 8.137], [9.412, 1.509, 2.265], [4.966, 5.658, 8.546], [4.229, 8.405, 9.858], [6.459, 8.759, 5.662], [6.864, 0.056, 3.471], [0.371, 4.504, 6.751], [0.029, 2.108, 4.924], [9.33, 8.27, 9.826], [0.482, 10.136, 0.621]]}}, "run_times": ["melt and quench on the learned potential PET-MAD-S 1.6 (with VASP's single points, to correct its pressure), 6 runs (96 to 104 atoms): 5,469 to 7,789 s each on 4 vCPUs (AMD EPYC).", "r²SCAN+rVV10 relaxation in VASP, 6 runs (96 to 104 atoms): 220 to 524 s each on 16 vCPUs (AMD EPYC, Intel Xeon).", "r²SCAN response to a field in VASP, 4 runs (96 to 104 atoms): 1,194 to 2,447 s each on 16 vCPUs (AMD EPYC, Intel Xeon).", "r²SCAN+rVV10 force constants in VASP, 4 runs (96 to 104 atoms): 389 to 604 s each on 16 vCPUs (AMD EPYC, Intel Xeon).", "r²SCAN+rVV10 elastic constants in VASP, 6 runs (96 to 104 atoms): 537 to 1,073 s each on 16 vCPUs (AMD EPYC, Intel Xeon).", "HSE06 levels in VASP, 4 runs (96 to 104 atoms): 106 to 133 s each on 16 vCPUs (AMD EPYC).", "r²SCAN optical spectrum in VASP, 4 runs (96 to 104 atoms): 468 to 607 s each on 16 vCPUs (AMD EPYC, Intel Xeon).", "r²SCAN response to a field in VASP (again, by damped steps, as the Born charges had missed their sum rule), 2 runs (96 to 104 atoms): 1,887 to 3,807 s each on 16 vCPUs (AMD EPYC)."]}